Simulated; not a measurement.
{"formula": "HfTeO5", "space_group": "C2/c", "property": "surface energy and band edges", "of": {"face": "(1 1 0)", "terminations": ["O, with O at 0.55 Å and 2 Te at 1.05 Å beneath it as cut", "O, with O at 0.14 Å, O at 0.25 Å and Hf at 0.96 Å beneath it as cut"]}, "method": {"name": "r²SCAN on a slab, with HSE06 for the band edges that are marked so", "program": "dft", "known_error": "In our tests on ten faces, ionisation energies were on average 0.4 eV off in HSE06 and 0.8 in r²SCAN, and up to 1.1 and 1.7 too low (MgO), and seven faces' affinities 0.3 and 0.4 eV off on average, and up to 0.9 and 1.2; the surface energy is untested."}, "notes": ["The band edges are the crystal's own, and leave out the face's states in the gap, which either side may hold.", "The cut breaks 8.3 Te–O (1.86 to 1.91 Å) and 5.5 Hf–O (1.99 to 2.22 Å) bonds per nm², for the two new faces together.", "The slab's two sides differ, so its energy and stress are their means, and any pair of numbers is in the order of the terminations.", "The slab is bare and stoichiometric. A learned potential (PET-OMat) chose its cut and starting positions, from which r²SCAN relaxed it, with its middle held. A reconstruction may have been missed.", "The values leave out spin–orbit coupling.", "The remaining notes are on the crystal's structure and ground state.", "The gap in r²SCAN is typically 20 to 30% too narrow, by our tests."], "caution": "Some of these results are doubtful; see the notes after them.", "structure": {"cell": {"a": 8.514, "b": 6.193, "c": 7.339, "beta": 115.41}, "sites": [["Hf", "4e", 0, 0.4636, 0.25], ["Te", "4a", 0, 0, 0], ["O", "4e", 0, 0.1047, 0.25], ["O", "8f", 0.0122, 0.3045, 0.966], ["O", "8f", 0.2409, 0.023, 0.6256]], "relaxed_in": "r²SCAN", "starting_structure": "a calculated one from the Alexandria database", "slab": {"atoms": 70, "thickness_A": 24.1, "surface_cell": {"a": 5.26, "b": 7.34, "gamma": 69.7}}}, "values": {"mean_surface_energy_J_per_m2": 1.32, "ionisation_energy_eV": [8.33, 7.77], "electron_affinity_eV": [5.58, 5.02], "ionisation_energy_hse06_eV": [9.19, 8.64], "electron_affinity_hse06_eV": [5.29, 4.74], "filled_surface_states_above_valence_top_eV": 0.86, "mean_tensile_surface_stress_averaged_over_directions_N_per_m": 0.9, "outer_atoms_move_out_from_slab_middle_A": [{"O": 0.49}, {"O": 0.0}]}, "ground_state": {"method": "r²SCAN", "program": "dft", "energy_above_hull_meV_per_atom": 0, "magnetic_order": "none"}, "notes_on_the_results": {"notes": ["Relaxing forms new O–O bonds of 1.49 Å.", "It moves O atoms by up to 1.8 Å, so the values are of a face that has rearranged, and may no longer end as it was cut.", "The surface stress isn't converged with thickness: a thinner slab gives 0.1 N/m.", "Another cut of this face, which the learned potential puts about as low or lower, wasn't calculated to the end or failed a check."]}, "run_times": {"this_property": ["The learned potential PET-OMat, first guess at the structure, which DFT may not use (14 atoms): 7 s on 4 vCPUs (AMD EPYC).", "The learned potential PET-OMat, screening and relaxations of candidate slabs, 3 runs (at most 128 atoms): from 3.5 min (1 face) to 18 min (16 faces) on 16 vCPUs (AMD EPYC), summing to 25 min.", "r²SCAN relaxation in a fixed cell, 2 runs (56 atoms, 8 k-points, cell with vacuum): 81 s (8 steps) and 5.5 min (11 steps) on 4 vCPUs.", "r²SCAN single point, 3 runs: from 8 s (14 atoms, 64 k-points) to 44 s (56 atoms, 8 k-points, cell with vacuum) on 4 vCPUs, summing to 68 s.", "r²SCAN single point, 2 runs: 21 s (56 atoms, 8 k-points, cell with vacuum) and 98 s (28 atoms, 616 k-points) on 16 vCPUs (AMD EPYC).", "r²SCAN relaxation in a fixed cell, 4 runs (cell with vacuum): from 51 s (42 atoms, 12 k-points, 9 steps) to 1.7 min (70 atoms, 12 k-points, 9 steps) on 16 vCPUs (AMD EPYC), summing to 4.8 min.", "r²SCAN single point, 12 runs: from 11 s (42 atoms, 6 k-points, cell with vacuum) to 12 min (140 atoms, 44 k-points, cell with vacuum) on 16 vCPUs (AMD EPYC), summing to 23 min.", "r²SCAN single point, 2 runs: 13 s (14 atoms, 60 k-points) and 29 s (28 atoms, 40 k-points) on 4 vCPUs (AMD EPYC).", "r²SCAN single point with band energies, 3 runs (cell with vacuum): from 81 s to 87 s (both of those: 84 atoms, 8 k-points, bands at 22 k-points) on 16 vCPUs (AMD EPYC), summing to 4.2 min.", "r²SCAN single point with band energies, 2 runs (14 atoms, bands at 1 k-point): 7 s (45 k-points) and 9 s (63 k-points) on 4 vCPUs (AMD EPYC).", "HSE06 single point with band energies (14 atoms, 63 k-points, bands at 3 k-points): 21 s on 16 vCPUs (AMD EPYC).", "HSE06 single point, 3 runs (6 k-points, cell with vacuum): from 51 s (42 atoms) to 2.4 min (56 atoms) on 16 vCPUs (AMD EPYC), summing to 5.2 min.", "Together these used 18 vCPU-hours.", "These runs were for 4 cuts of its faces together."]}}